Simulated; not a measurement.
{"formula": "SrTe3O8", "space_group": "P4_2/m", "property": "point defect", "of": {"defect": "O vacancy", "site": ["O", "8k", 0.1852, 0.5901, 0.1947]}, "method": {"name": "HSE06 supercell at one k-point, with the atoms held where r²SCAN left them after a search in PBEsol, and corrected for its size", "program": "VASP 6.6.1, with our DFT code for the band gap and the permittivities, and pydefect 0.10.1 for the correction", "known_error": "Seven anion vacancies' levels were 0.5 eV from measured ones on average."}, "notes": ["The remaining notes are on the crystal's structure and ground state.", "The gap in r²SCAN is typically 20 to 30% too narrow, by our tests."], "caution": "Some of these results are doubtful; see the notes after them.", "structure": {"cell": {"a": 6.87, "c": 6.776}, "sites": [["Sr", "2e", 0, 0, 0.25], ["Te", "2c", 0, 0.5, 0], ["Te", "4j", 0.436, 0.2169, 0], ["O", "4j", 0.119, 0.2453, 0], ["O", "4j", 0.3231, 0.9541, 0], ["O", "8k", 0.1852, 0.5901, 0.1947]], "relaxed_in": "r²SCAN", "starting_structure": "a measured one from the Crystallography Open Database"}, "values": {"host_band_gap_eV": 3.72, "stable_charges": null, "transition_levels": [{"charges": "+2/0", "above_valence_band_eV": 1.48, "below_conduction_band_eV": 2.24}, {"charges": "0/-2", "above_valence_band_eV": null, "below_conduction_band_eV": null}]}, "ground_state": {"method": "r²SCAN", "program": "our DFT code", "energy_above_hull_meV_per_atom": 0, "magnetic_order": "none"}, "notes_on_the_results": {"notes": ["Charges from +2 to −2 were calculated, in a supercell of 48 atoms whose images lie 9.6 Å apart. There, at one mean-value k-point, away from Γ, VASP relaxed 17 defect structures with PBEsol, and then, with r²SCAN, the best at each charge that the defect held. A relaxation stops, often at its first step in the second functional, once it is predicted to gain under 4 meV more in the first or 8 meV in the second, and that gain is counted. One that runs out of steps may have up to 50 meV left. The size correction (after Kumagai and Oba) uses a static permittivity of 19 to 30 by axis. Of three sites it is on the one that is lowest at a charge of 0, by 0.58 and 1.12 eV in PBEsol. Its other charges were started only there, and on another site its levels may differ.", "VASP then ran HSE06 on five of the defect's structures and on the perfect cell, with the atoms held. Those are the states that were stable in r²SCAN or might become so, and the hybrid hasn't tested any other charge. The valence-band top is the perfect cell's highest level, moved by r²SCAN's step from its k-point to the true top, and the gap of 3.7 eV is HSE06's by our DFT code. These values leave out spin–orbit coupling, which narrows the ground state's gap by 0.03 eV.", "The study in r²SCAN has these doubts. At a charge of −2, but for the move of the conduction-band bottom to HSE06's, electrons are bound hardly more deeply than in the perfect crystal, if at all, and may lie on the host. So that charge isn't counted. A separate search, for the crystal's doping limits, found this defect lower, with a formation energy at the valence-band top of 11.85 eV at a charge of −4, though perhaps on another site. So a stable charge or a level may be missing or wrong here. Whether a charge more negative than 0 is stable isn't known, since that turns on an energy that this method can't give. The hybrid ran only on its structures, so a level beside a charge of −2 isn't settled here either.", "As the Fermi level rises through the gap, the defect's charge seems to go from +2 to 0, then −2. (+2/0) lies 1.48 eV above the valence-band top and 2.24 eV below the conduction-band bottom. It takes more than one electron at once (negative U), and there the charge +1 lies 0.25 eV higher. (0/−2) isn't settled, and came out 2.69 eV above the valence-band top and 1.03 eV below the conduction-band bottom. It takes more than one electron at once (negative U), and there the charge −1 lies 0.68 eV higher.", "Counting from the valence-band top, the study from r²SCAN's energies, in the same gap, has (+2/0) at 1.44 eV; (0/−2) at 2.72 eV. Not all of that study's levels are settled.", "At a charge of 0, its 2 nearest Te (at first 1.93 to 2.09 Å away) move by up to 0.1 Å outwards and 0.2 Å inwards. At a charge of −2, its 2 nearest Te (at first 1.93 to 2.09 Å away) move by up to 0.4 Å outwards and 0.2 Å inwards, and one O and one Te have formed a bond of 2.03 Å. At a charge of +2, its 2 nearest Te (at first 1.93 to 2.09 Å away) move about 0.25 Å outwards.", "HSE06 often makes so wide a gap too narrow, by a few tenths of an eV or, in the widest, by over 2 eV, so levels may lie further from one edge or both than is given, and one just inside the true gap may be missed."]}, "run_times": {"this_property": ["Our DFT code, r²SCAN single point (24 atoms, 36 k-points): 11 s on 4 vCPUs (Intel Xeon).", "Our DFT code, HSE06 single point with band energies (24 atoms, 36 k-points, bands at 1 k-point): 76 s on 16 vCPUs (AMD EPYC).", "Our DFT code, r²SCAN single point with band energies (24 atoms, 54 k-points, bands at 4 k-points): 13 s on 4 vCPUs (AMD EPYC).", "Our DFT code, r²SCAN DFPT Γ-point phonons, permittivity and Born charges with their ground state (24 atoms, 36 k-points, further k-points of its own for the field's response): 92 s on 16 vCPUs (AMD EPYC).", "pydefect, finite-size charge corrections, 20 runs: 1 to 3 s each on 4 vCPUs (AMD EPYC), summing to 44 s.", "Its runs, timed or not, include those on the perfect crystal, and the semilocal search for the defect's structures."]}}